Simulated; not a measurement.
{"formula": "Sc(H2PO4)3", "space_group": "R3c", "property": "spin–orbit splittings at the band edges", "method": {"name": "r²SCAN with spin–orbit coupling", "program": "dft", "known_error": "In our tests on 11 semiconductors with no atom heavier than tellurium, r²SCAN's split-off energies were typically 5% under the measured ones (in Carrier and Wei, arXiv:cond-mat/0403409), while its gaps are usually too narrow, and its spin splittings have had only one test against measurement (Sakano et al., arXiv:1205.3005)."}, "notes": ["The bands, and so the gap, were made self-consistent with spin–orbit coupling, with no atom moved.", "The remaining notes are on the crystal's structure and ground state.", "The gap in r²SCAN is typically 20 to 30% too narrow, by our tests."], "values": {"r²SCAN_gap_without_the_coupling_eV": 6.15, "r²SCAN_gap_with_the_coupling_eV": 6.15, "valence_top_at": "Γ", "conduction_bottom_at": "Γ", "valence_spin_splitting_meV": 0, "valence_spin_splitting_coefficient_α_eV_Å": "under 0.05", "conduction_spin_splitting_meV": 0, "conduction_spin_splitting_coefficient_α_eV_Å": "under 0.05"}, "structure": {"cell": {"a": 8.3, "c": 26.02}, "sites": [["Sc", "6a", 0, 0, -0.0006], ["H", "18b", -0.0162, 0.4967, 0.019], ["H", "18b", 0.0526, 0.2615, 0.7622], ["P", "18b", 0.0105, 0.3314, 0.5836], ["O", "18b", 0.0327, 0.5022, 0.9498], ["O", "18b", 0.0541, 0.2285, 0.544], ["O", "18b", 0.1604, 0.4371, 0.622], ["O", "18b", 0.1798, 0.3813, 0.8889]], "relaxed_in": "r²SCAN", "starting_structure": "a calculated one from the Materials Project"}, "ground_state": {"method": "r²SCAN", "program": "dft", "energy_above_hull_meV_per_atom": 0, "magnetic_order": "none"}, "notes_on_the_results": {"notes": ["Without the coupling, neither edge is a threefold level that lies clear of the other bands, so no split-off energy is given.", "Spins at the valence edge: the band's two branches lie within 1 meV of each other. Near Γ they have no splitting that is linear in k, or one with a coefficient under 0.05 eV Å.", "Spins at the conduction edge: the band's two branches lie within 1 meV of each other. Near Γ they have no splitting that is linear in k, or one with a coefficient under 0.05 eV Å."]}, "run_times": {"this_property": ["r²SCAN+SOC single point with band energies (44 atoms, 25 k-points, with a search for the band edges over many further k-points): 97 s on 16 vCPUs (AMD EPYC)."]}}